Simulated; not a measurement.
{"formula": "CdMnIn4Se8", "space_group": "P-4", "property": "electric field gradients and quadrupole couplings", "method": {"name": "r²SCAN+rVV10", "program": "dft", "known_error": "In our tests on 74 crystals, none a known magnet or with a U, 83 quadrupole couplings lay typically 10% from the measured ones, but small ones can be far off, and in four salts with nearly degenerate d orbitals Fe's Mössbauer splittings were mostly 1.6 to 3 times too large."}, "notes": ["The gradients are for atoms at rest. Vzz is the tensor's principal value of largest size. A coupling is the size of eQVzz/h, for the isotope's tabulated quadrupole moment Q (Stone, IAEA, INDC(NDS)-0833, 2021). A site's number counts its element's sites in the structure's order.", "Spin–orbit coupling is left out, which can move the gradients at and beside In. In our tests it moved some heavy elements' by next to nothing, and Bi's in Bi₂Se₃ by over half.", "The gradients are those of the magnetic state, whose order, uneven filling of the orbitals or slight distortion can give a site a gradient or an asymmetry that the structure's symmetry forbids. Where it makes a site's atoms differ, the largest is given. An NQR line leaves out the hyperfine field of that order, which would split it.", "The remaining notes are on the crystal's structure and ground state.", "Without a U, the gap in r²SCAN+rVV10 of a compound with moments on an open d shell can be several times too narrow.", "r²SCAN+rVV10 can choose the wrong magnetic order, or give one to a crystal that really has none."], "values": {"sites": {"Cd": {"Vzz_1e21_V_per_m2": -0.68, "asymmetry": 0.0}, "Mn": {"Vzz_1e21_V_per_m2": 0.127, "asymmetry": 0.05, "isotope": "55Mn", "quadrupole_coupling_size_MHz": 1.01, "highest_NQR_line_MHz": 0.303}, "In1": {"Vzz_1e21_V_per_m2": 0.097, "asymmetry": 0.42, "Vzz_axis": "along c", "isotope": "115In", "quadrupole_coupling_size_MHz": 1.81, "highest_NQR_line_MHz": 0.297}, "In2": {"Vzz_1e21_V_per_m2": -2.16, "asymmetry": 0.0, "Vzz_axis": "along c", "isotope": "115In", "quadrupole_coupling_size_MHz": 40.4, "highest_NQR_line_MHz": 6.73}, "In3": {"Vzz_1e21_V_per_m2": 1.9, "asymmetry": 0.74, "Vzz_axis": "along c", "isotope": "115In", "quadrupole_coupling_size_MHz": 35.4, "highest_NQR_line_MHz": 5.64}, "Se1": {"Vzz_1e21_V_per_m2": -14.9, "asymmetry": 0.66}, "Se2": {"Vzz_1e21_V_per_m2": -19.1, "asymmetry": 0.5}}}, "structure": {"cell": {"a": 5.836, "c": 11.555}, "sites": [["Cd", "1a", 0, 0, 0], ["Mn", "1d", 0.5, 0.5, 0.5], ["In", "1b", 0, 0, 0.5], ["In", "1c", 0.5, 0.5, 0], ["In", "2g", 0, 0.5, 0.2515], ["Se", "4h", 0.2305, 0.2766, 0.8611], ["Se", "4h", 0.2339, 0.7259, 0.6321]], "relaxed_in": "r²SCAN+rVV10", "starting_structure": "a calculated one, made by putting other elements into a structure from the Materials Project or the Crystallography Open Database and relaxing it with the learned potential PET-OMat"}, "ground_state": {"method": "r²SCAN+rVV10", "program": "dft", "energy_above_hull_meV_per_atom": 2, "magnetic_order": "antiferromagnetic"}, "notes_on_the_results": {"notes": ["By Löwdin's projections, In1's p orbital along the axis of Vzz holds 0.51 electrons, and the two across it 0.54 each on average; In2's p orbital along the axis of Vzz holds 0.53 electrons, and the two across it 0.54 each on average; In3's p orbital along the axis of Vzz holds 0.54 electrons, and the two across it 0.53 each on average. These counts move charge from anions to cations, so they compare only between sites with like neighbours, and to about 0.03 electron. In our tests an imbalance of under 0.2 electron followed the gradient poorly."]}, "run_times": {"this_property": ["r²SCAN+rVV10 single point with electric field gradients (28 atoms, 64 k-points, spin-polarised): 2.5 min on 16 vCPUs (Intel Xeon).", "r²SCAN+rVV10 single point (28 atoms, 64 k-points, spin-polarised): 3.4 min on 16 vCPUs (Intel Xeon).", "Together these used 94 vCPU-minutes."]}}